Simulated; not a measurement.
{"formula": "C4H4N2S2", "space_group": "P2_1/c", "property": "effective masses", "method": {"name": "r²SCAN+rVV10 without spin–orbit coupling or phonons, as the bare bands' conductivity masses, averaged over each edge's carriers at 300 K", "program": "The DFT code and BoltzTraP2 26.3.1"}, "notes": ["A carrier's mass is the harmonic mean over directions.", "The distance to the next band is the least at one k-point, among the states within 0.1 eV of the edge.", "A density-of-states mass gives the effective density of states at 300 K, and can lie under the conductivity mass where a band isn't parabolic.", "Values are capped at 50 mₑ. A heavier mass is only rough, and the interpolation's noise can make it far too light.", "Coordinates of k are in the reciprocal axes of the conventional cell.", "The remaining notes are on the crystal's structure and ground state.", "In a crystal of molecules, the gap in r²SCAN+rVV10 was typically 35 to 45% narrower than by G₀W₀ in our tests."], "values": {"electron_mass_mₑ": 7.6, "electron_masses_by_direction_mₑ": {"normal to the bc plane": 4.8, "along c": 8.4, "along b": 15}, "electron_density_of_states_mass_mₑ": 6.2, "effective_density_of_conduction_states_at_300_K_per_cm3": 3.9e+20, "conduction_bottom_at": "Γ", "distance_to_the_next_conduction_band_eV": 0.0, "hole_mass_mₑ": 7.6, "hole_masses_by_direction_mₑ": {"along b": 3.2, "at 4° from the normal to the ab plane": 13, "at 4° from a": "over 50"}, "hole_density_of_states_mass_mₑ": 15, "effective_density_of_valence_states_at_300_K_per_cm3": 1.5e+21, "valence_top_at": "zone-boundary point k = (0.5, 0.5, −0.5)", "distance_to_the_next_valence_band_eV": 0.0}, "structure": {"cell": {"a": 4.195, "b": 14.577, "c": 9.637, "beta": 100.91}, "sites": [["C", "4e", 0.005, 0.1222, 0.3371], ["C", "4e", 0.0635, 0.1944, 0.2461], ["C", "4e", 0.2193, 0.1752, 0.1383], ["C", "4e", 0.2665, 0.0164, 0.1981], ["H", "4e", 0.0157, 0.7367, 0.7367], ["H", "4e", 0.0843, 0.5165, 0.873], ["H", "4e", 0.2732, 0.2267, 0.065], ["H", "4e", 0.4255, 0.077, 0.0299], ["N", "4e", 0.1075, 0.0366, 0.3044], ["N", "4e", 0.3183, 0.0887, 0.1165], ["S", "4e", 0.1776, 0.6358, 0.0244], ["S", "4e", 0.3886, 0.5904, 0.6706]], "relaxed_in": "r²SCAN+rVV10", "starting_structure": "a measured one from the Crystallography Open Database"}, "ground_state": {"method": "r²SCAN+rVV10", "program": "dft", "energy_above_hull_meV_per_atom": 154, "magnetic_order": "none"}, "notes_on_the_results": {"notes": ["Holes, whose edge lies at the zone-boundary point k = (0.5, 0.5, −0.5): 3.25 mₑ along b, 13.4 at 4° from the normal to the ab plane and 66 at 4° from a, with a harmonic mean of 7.55. Their density-of-states mass, with all bands and valleys, is 15.2 mₑ. Two bands meet at the edge, to within 5 meV."], "on_the_method": {"known_error": "We have no test on crystals of molecules or on bands as narrow as its electrons' and holes', whose masses depend strongly on the functional, and whose real carriers often hop as small polarons."}}, "run_times": {"this_property": ["r²SCAN+rVV10 single point with band energies, 7 runs (48 atoms, 16 k-points): from 13 s (bands at 1 k-point) to 80 s (bands at 320 k-points) on 16 vCPUs (Intel Xeon), summing to 5.1 min.", "BoltzTraP2, band interpolation and Boltzmann transport (48 atoms, 11 bands, 542 irreducible k-points): 19 s on 4 vCPUs (AMD EPYC).", "Together these used 83 vCPU-minutes."]}}